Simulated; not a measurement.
{"formula": "Ru3Ir5", "space_group": "Pmm2", "property": "optical response and colour of a metal", "method": {"name": "r²SCAN", "program": "dft", "known_error": "In our tests on 21 metals, its reflectance near 633 nm missed the measured one by 4 percentage points in the median, but by 19 to 28 in copper, TiN and AuAl₂, and in an earlier test by 38 in VN."}, "notes": ["The spectrum is that of independent particles, without local fields or spin–orbit coupling. The free electrons' damping isn't calculated, but taken as 0.1 eV. The transitions between bands are smeared by 0.1 eV, and their lifetimes, which would smooth peaks and dips, are left out.", "A reflectance is a flat surface's at normal incidence, and the colour is that of its mirror reflection in daylight. They and ε are means over polarisations. The film is free-standing and has that mean ε, and the sunlight is AM1.5G. The sphere is far smaller than the wavelength, and a value for a range is a mean over photon energy. The dip is the lowest clear local minimum from 390 to 750 nm, and its place is only rough.", "The lowest plasmon is taken as the first energy at which ε₁ rises through zero with an ε₂ under 2, or under 5 if that zero is sharp."], "caution": "The crystal's structure or ground state is in some doubt; see the notes after the results.", "values": {"unscreened_plasma_energy_of_free_electrons_eV": 6.96, "least_unscreened_plasma_energy_over_polarisations_eV": 5.92, "polarisation_of_plasmon_and_onset": "along a", "lowest_plasmon_eV": null, "interband_onset_eV": null, "reflectance_percent": {"450 nm": 71, "550 nm": 67, "633 nm": 65, "650 nm": 65}, "permittivity_at_633_nm": {"ε1": -2.5, "ε2": 38}, "dip_in_reflectance": {"wavelength_nm": 630, "reflectance_percent": 65}, "interband_ε2": {"0.5 eV": 162, "0.75 eV": 69, "1 eV": 46, "1.25 eV": 44, "1.5 eV": 39, "2 eV": 38, "3 eV": 29, "5 eV": 8.4}, "plasmonic_quality_−ε1/ε2_at_633_nm": 0.07, "colour_CIELAB": {"L*": 85, "a*": -1, "b*": -3, "C*": 3}, "sunlight_absorbed_by_an_opaque_piece_percent": 27, "daylight_through_a_10_nm_film_percent": 9, "width_of_hyperbolic_range_eV": 0.0, "absorption_of_a_small_sphere_in_water_um2_per_um3": {"400 to 700 nm": 6.6, "700 to 1350 nm": 2.9}, "mean_interband_ε2_from_800_to_2500_nm": 60}, "structure": {"cell": {"a": 2.724, "b": 4.332, "c": 9.463}, "sites": [["Ru", "1a", 0, 0, 0], ["Ru", "1b", 0, 0.5, 0.1614], ["Ru", "1c", 0.5, 0, 0.2431], ["Ir", "1a", 0, 0, 0.4931], ["Ir", "1b", 0, 0.5, 0.6626], ["Ir", "1c", 0.5, 0, 0.7484], ["Ir", "1d", 0.5, 0.5, 0.4078], ["Ir", "1d", 0.5, 0.5, 0.9166]], "relaxed_in": "r²SCAN", "starting_structure": "a calculated one from the Alexandria database"}, "ground_state": {"method": "r²SCAN", "program": "dft", "energy_above_hull_meV_per_atom": 47, "magnetic_order": "none"}, "notes_on_the_results": {"notes": ["The free electrons' plasma energy is 6.96 eV (7.5 along a, 7.3 along b and 5.9 along c). The plasmon is given for light polarised along a, where the crystal conducts best. That polarisation's ε₁ first rises through zero at 1.77 eV, but with an ε₂ of 35 that is too damped to count as a plasmon. That polarisation has no plasmon up to 24 eV.", "For light polarised along a, the ε₂ of the transitions between bands is already over 1 at 0.3 eV, the lowest energy that is looked at, so no onset is given.", "At 633 nm, by axis, ε is 3.4 + 37i along a, −18 + 40i along b and 6.5 + 36i along c. Depending on the polarisation, it reflects 62% along a, 72% along b and 61% along c, a contrast of 12 points by the unrounded values.", "The absorption of a small sphere of it in water has no strong, clear peak between 0.5 and 5 eV, but rises to 37 μm² per μm³ by 5 eV. The sphere's plasmon needs ε₁ near −3.5 and a small ε₂.", "From 1.77 eV to 2.39 eV, ε₁ is negative for one polarisation and positive for another. But to count as hyperbolic it has to be larger in size than ε₂ in both, and no such range is 0.05 eV wide. Within that stretch it comes nearest at 2.04 eV, where ε is 4.8 + 38i along a, −17 + 40i along b and 7.8 + 39i along c.", "The remaining notes are on the crystal's structure and ground state.", "Another structure of this formula, one from Alexandria in space group I-4m2, lies 36 meV per atom below the crystal."]}, "run_times": {"this_property": ["r²SCAN single point with independent-particle optics (8 atoms, 576 k-points, 288-point k-mesh for the optics, 146 bands, k·p interpolation between the k-points): 4.6 min on 4 vCPUs (Intel Xeon)."]}}